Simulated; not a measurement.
{"formula": "ScAuAl", "space_group": "Pnma", "property": "optical response and colour of a metal", "method": {"name": "r²SCAN", "program": "our DFT code", "known_error": "In our tests on 21 metals, its reflectance near 633 nm missed the measured one by 4 percentage points in the median, but by 19 to 28 in copper, TiN and AuAl₂, and in an earlier test by 38 in VN."}, "notes": ["The spectrum is that of independent particles, without local fields or spin–orbit coupling. The free electrons' damping isn't calculated, but taken as 0.1 eV. The transitions between bands are smeared by 0.1 eV, and their lifetimes, which would smooth peaks and dips, are left out.", "A reflectance is a flat surface's at normal incidence, and the colour is that of its mirror reflection in daylight. They and ε are means over polarisations. The film is free-standing and has that mean ε, and the sunlight is AM1.5G. The sphere is far smaller than the wavelength, and a value for a range is a mean over photon energy.", "r²SCAN puts the filled d bands of Au too high, so any transitions from them begin too low, in a true metal by some tenths of an eV.", "The lowest plasmon is taken as the first energy at which ε₁ rises through zero with an ε₂ under 2, or under 5 if that zero is sharp. The strongest peak of energy loss can lie far higher. Over 8 eV ε₁ often grazes zero, so the plasmon can be many eV wide, and another zero could have counted. Its energy hasn't been tested against measurement."], "structure": {"cell": {"a": 6.746, "b": 4.322, "c": 7.599}, "sites": [["Sc", "4c", 0.0077, 0.25, 0.2025], ["Au", "4c", 0.2791, 0.25, 0.9062], ["Al", "4c", 0.1788, 0.25, 0.5794]], "relaxed_in": "r²SCAN", "starting_structure": "a calculated one from the Open Quantum Materials Database"}, "values": {"unscreened_plasma_energy_of_free_electrons_eV": 3.69, "least_unscreened_plasma_energy_over_polarisations_eV": 3.04, "polarisation_of_plasmon_and_onset": "along b", "lowest_plasmon_eV": 13.53, "interband_onset_eV": null, "reflectance_percent": {"450 nm": 45, "550 nm": 50, "633 nm": 52, "650 nm": 52}, "permittivity_at_633_nm": {"ε1": 0.22, "ε2": 18}, "interband_ε2": {"0.5 eV": 47, "0.75 eV": 45, "1 eV": 29, "1.25 eV": 21, "1.5 eV": 19, "2 eV": 17, "3 eV": 9.5, "5 eV": 11}, "colour_CIELAB": {"L*": 76, "a*": 0, "b*": 5, "C*": 5}, "sunlight_absorbed_by_an_opaque_piece_percent": 45, "daylight_through_a_10_nm_film_percent": 29, "width_of_hyperbolic_range_eV": 0.0, "absorption_of_a_small_sphere_in_water_um2_per_um3": {"400 to 700 nm": 20, "700 to 1350 nm": 6.5}, "mean_interband_ε2_from_800_to_2500_nm": 31}, "ground_state": {"method": "r²SCAN", "program": "our DFT code", "energy_above_hull_meV_per_atom": 6, "magnetic_order": "none"}, "repeats": [{"of": "a metal's optical spectrum", "report": ["Where the record gives no value, any figure that this repeat has for it isn't a value either.", "Optical spectrum by independent particles, in VASP with r²SCAN, on the structure that r²SCAN relaxed in our DFT code, without local fields or spin–orbit coupling. It takes from our DFT code what the highest bands add to ε₁. The free electrons' damping isn't calculated, but taken as 0.1 eV. VASP smears the transitions by 0.24 eV, against 0.1 in our DFT code, so more of the lowest ones' absorption can show at 0.5 eV. VASP's usual k-meshes left some of the spectrum's values unsettled, so they are all from a denser run.", "The free electrons' plasma energy is 3.55 eV (3.0 along a, 4.4 along b and 3.1 along c). The plasmon is given for light polarised along b, where the crystal conducts best. That polarisation's ε₁ first rises through zero at 1.94 eV, but with an ε₂ of 14 that is too damped to count as a plasmon. The lowest zero that is sharp, or has little loss, is the plasmon at 13.49 eV.", "The transitions between bands give a mean ε₂ of 53 at 0.5 eV, 31 at 1 eV, 17 at 2 eV, 9.6 at 3 eV and 11 at 5 eV. Up to 8 eV, it has a peak of 11 at 4.9 eV. For light polarised along b, their ε₂ is already over 1 at 0.3 eV, the lowest energy that is looked at, so no onset is given. A clear window, in which it stays under 1 just above the plasmon, is looked for only where the plasmon lies under 5 eV.", "At 633 nm (1.96 eV) the mean ε is 0.03 + 18i, which carries no surface plasmon at this wavelength, so that the quality −ε₁/ε₂ counts as 0, and a flat surface reflects 52%, as a mean over polarisations. By axis, ε is −2.8 + 13i along a, 0.10 + 14i along b and 2.8 + 26i along c. By axis it reflects 51% along a, 47% along b and 56% along c, a contrast of 9 points.", "It reflects 45% at 450 nm, 49% at 550 nm and 52% at 650 nm. In daylight that is a lightness L* of 76, with a* = 0 (red is positive and green negative) and b* = 5 (yellow is positive and blue negative), for a chroma of 5.", "An opaque piece absorbs 45% of sunlight (AM1.5G), and a free film 10 nm thick, with its ε averaged over directions, would pass 29% of daylight.", "A sphere of it in water, far smaller than the wavelength, has a cross-section for absorption, in μm² for each μm³, of 19 from 400 to 700 nm and 6.4 from 700 to 1350 nm, as means over photon energy. It has no strong, clear peak between 0.5 and 5 eV, but rises to 44 by 5 eV. The sphere's plasmon needs ε₁ near −3.5 and a small ε₂.", "From 800 to 2500 nm the transitions between bands give a mean ε₂ of 32. Within that range their ε₂ is 53 at 0.5 eV, 44 at 0.75 eV, 31 at 1 eV, 22 at 1.25 eV and 19 at 1.5 eV.", "From 1.06 eV to 3.23 eV, ε₁ is negative for one polarisation and positive for another, and that is the widest of several such stretches. But to count as hyperbolic it has to be larger in size than ε₂ in both, and no such range is 0.05 eV wide. Within that stretch it comes nearest at 1.64 eV, where ε is −6.6 + 17i along a, −0.41 + 17i along b and 8.0 + 21i along c.", "These values are from the mean of the spectra on several k-meshes, whose plasma energies are 3.5, 3.5 and 3.6 eV. The scatter of the plasma energy between VASP's k-meshes moves the following too much for them to count, so they are set aside: plasmonic quality −ε₁/ε₂ at 633 nm, 0.00."]}], "notes_on_the_results": {"notes": ["The free electrons' plasma energy is 3.69 eV (3.0 along a, 4.4 along b and 3.4 along c). The plasmon is given for light polarised along b, where the crystal conducts best. That polarisation's ε₁ first rises through zero at 1.33 eV, but with an ε₂ of 16 that is too damped to count as a plasmon. The lowest zero that is sharp, or has little loss, is the plasmon at 13.53 eV.", "Up to 8 eV, the mean ε₂ of the transitions between bands has a local peak of 12 at 4.9 eV. For light polarised along b, the ε₂ of the transitions between bands is already over 1 at 0.3 eV, the lowest energy that is looked at, so no onset is given. A clear window, in which it stays under 1 just above the plasmon, is looked for only where the plasmon lies under 5 eV.", "At 633 nm, by axis, ε is −2.6 + 12i along a, −0.34 + 13i along b and 3.6 + 28i along c. Depending on the polarisation, it reflects 50% along a, 47% along b and 57% along c, a contrast of 10 points.", "The absorption of a small sphere of it in water has no strong, clear peak between 0.5 and 5 eV, but rises to 43 μm² per μm³ by 5 eV. The sphere's plasmon needs ε₁ near −3.5 and a small ε₂.", "From 1.10 eV to 3.27 eV, ε₁ is negative for one polarisation and positive for another, and that is the widest of several such stretches. But to count as hyperbolic it has to be larger in size than ε₂ in both, and no such range is 0.05 eV wide. Within that stretch it comes nearest at 1.63 eV, where ε is −7.6 + 17i along a, −1.4 + 18i along b and 8.4 + 19i along c.", "The remaining notes are on the crystal's structure and ground state.", "The crystal lies 6 meV per atom above another structure of this formula, one from the Materials Project in space group P-62c."]}, "run_times": {"this_property": ["Our DFT code, r²SCAN single point with independent-particle optics (12 atoms, 280 k-points, 140-point k-mesh for the optics, 153 bands, k·p interpolation between the k-points): 2.8 min on 4 vCPUs (Intel Xeon)."]}}